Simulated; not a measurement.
{"formula": "MoBi2S", "space_group": "C2/m", "property": "relaxed structure and formation energy", "method": {"name": "r²SCAN+rVV10", "program": "our DFT code"}, "notes": ["A learned potential took the relaxation's first steps, and DFT finished it. No distortion of lower symmetry was looked for, except any that an order of spins or orbitals brings, so the crystal may be unstable against one.", "The hull is built from a list of measured and predicted phases of these elements, in the same method. Most of those were relaxed by a learned potential and then loosely by DFT, which in a few left the potential's cell as it was.", "In our tests the cohesive energies of 22 transition metals missed by 0.4 eV per atom on average, and a compound carries its elements' errors in proportion.", "Without spin–orbit coupling, which lowers free atoms of Tl, Pb, Bi and Po, the cohesive energy is too high.", "The states at the Fermi level are averaged over about 0.1 eV.", "A label such as Bi1 counts that element's sites, in the structure's order.", "The formation energy is relative to bcc Mo, rhombohedral Bi and orthorhombic S₈.", "Our list of phases has no other structure of this formula, so none was compared."], "structure": {"cell": {"a": 18.795, "b": 3.277, "c": 6.647, "beta": 96.09}, "sites": [["Mo", "4i", 0.2435, 0, 0.3351], ["Bi", "4i", 0.0132, 0, 0.7775], ["Bi", "4i", 0.1706, 0, 0.9168], ["S", "4i", 0.3414, 0, 0.5918]], "relaxed_in": "r²SCAN+rVV10", "before_relaxation": {"source": "a calculated one from the Alexandria database", "space_group": "C2/m", "cell": {"a": 19.189, "b": 3.316, "c": 6.729, "beta": 94.5}, "sites": [["Mo", "4i", 0.2432, 0, 0.3356], ["Bi", "4i", 0.0167, 0, 0.7843], ["Bi", "4i", 0.1722, 0, 0.9233], ["S", "4i", 0.3393, 0, 0.5831]]}}, "values": {"formation_energy_eV_per_atom": -0.313, "energy_above_hull_meV_per_atom": 59, "cohesive_energy_eV_per_atom": 3.86, "band_gap_eV": 0.0, "states_at_fermi_level_per_eV_per_atom": 0.26, "unenhanced_sommerfeld_coefficient_mJ_per_K2_per_mol_of_atoms": 0.61, "density_g_per_cm3": 8.91, "volume_Å3_per_atom": 25.45, "magnetic_order": "none", "formation_energy_with_spin_orbit_eV_per_atom": -0.299, "band_gap_with_spin_orbit_eV": 0.0, "states_at_fermi_level_with_spin_orbit_per_eV_per_atom": 0.31, "dimensions_of_bonding": 3, "is_polar": false, "nearest_neighbours_Å": {"Mo–S": 2.37, "Mo–Bi": 2.94, "Bi–Bi": 3.01}, "neighbours": {"Mo": "3 S at 2.37 Å, 4 Mo (2 at 2.73 and 2 at 3.28 Å) and 3 Bi (2 at 2.94 and 1 at 2.97 Å)", "Bi1": "4 Bi (1 at 3.01, 1 at 3.05 and 2 at 3.28 Å)", "Bi2": "3 Mo (2 at 2.94 and 1 at 2.97 Å) and 3 Bi (1 at 3.01 and 2 at 3.28 Å)", "S": "3 Mo at 2.37 Å"}, "lowest_mixture_of_other_formulas": [{"formula": "Bi", "share_of_atoms": 0.5}, {"formula": "MoS2", "space_group": "P6_3/mmc", "share_of_atoms": 0.375, "formation_energy_eV_per_atom": -0.991, "structure_is_from": "the Materials Project"}, {"formula": "Mo", "share_of_atoms": 0.125}], "energy_above_that_mixture_meV_per_atom": 59}, "notes_on_the_results": {"notes": ["The values with spin–orbit coupling rest on a further run, with no atom moved. All the others leave it out. In our tests on six compounds, our DFT code and VASP differed by 0.01 eV per atom on average in the coupling's effect on the formation energy. The coupling's change in the states at the Fermi level is only rough, above all near a band's edge, since its tetrahedra aren't corrected for the bands' curvature.", "Through its 3 S, Mo shares edges with 2 Mo, and corners with 2 Mo (Mo–S–Mo 87°). That count leaves out Bi.", "No moments survive from a start with parallel spins. The first, coarse run had moments, which died in the relaxation."], "on_the_method": {"known_error": "On compounds with a large volume per atom in our tests, it missed measured formation enthalpies by 0.06 eV per atom and volumes by 1.7% on average. Its competing phases and elements may have used any of our builds. Put on one zero, their energies agreed within 0.13 meV per atom in nine of ten, but about one magnetic run in fifty ended in another state."}}, "run_times": {"relaxation_and_ground_state": ["The learned potential PET-MAD, first guess at the structure, which DFT may not use (8 atoms): 13 s on 4 vCPUs (Intel Xeon).", "Our DFT code, r²SCAN+rVV10 single point, 2 runs (8 atoms): 22 s (60 k-points, spin-polarised) and 22 s (192 k-points, light settings) on 4 vCPUs (Intel Xeon).", "Our DFT code, r²SCAN+rVV10 single point, 2 runs (8 atoms): 12 s (450 k-points) and 12 s (192 k-points, spin-polarised, light settings) on 16 vCPUs (Intel Xeon).", "Our DFT code, r²SCAN+rVV10 relaxation, 2 runs (8 atoms, 225 k-points, spin-polarised, 7 steps): 45 to 49 s each on 16 vCPUs (Intel Xeon).", "Our DFT code, r²SCAN+rVV10 single point with band energies (8 atoms, 240 k-points, bands at 325 k-points): 17 s on 16 vCPUs (Intel Xeon).", "Our DFT code, r²SCAN+rVV10 single point with density of states (8 atoms, 135 k-points, 1,080-point k-mesh for the density of states): 14 s on 16 vCPUs (Intel Xeon).", "Our DFT code, r²SCAN+rVV10+SOC single point with density of states (8 atoms, 135 k-points, 1,080-point k-mesh for the density of states): 35 s on 16 vCPUs (Intel Xeon).", "Together these used 53 vCPU-minutes."]}}